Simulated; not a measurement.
{"material": "amorphous Er₀.₇Hf₀.₃O₁.₆₅ on 3C-SiC", "family": "amorphous insulators on silicon, germanium and other cubic channels", "design": {"channel": "3C-SiC", "host": "Er", "guest": "Hf", "share": 0.3, "nitrogen": 0}, "what": "one periodic stack of amorphous Er₀.₇Hf₀.₃O₁.₆₅ and 3C-SiC(001), with two interfaces", "formula": "Er20Hf9C60O68Si70", "method": "A stack is periodic, with two abrupt interfaces on 3C-SiC(001), and has no native oxide, interlayer, hydrogen or fixed charge. Both of the channel's faces end in Si. The insulator has just enough extra anions to take the electrons of the faces' cut bonds. The insulator was melted and quenched between the faces by the learned potential PET-MAD, with every mass set to 25 u, under restraints that keep the channel whole, its back bonds free of anions, the anions apart and the film unpolarised. Then r²SCAN relaxed it for up to about eight steps at one k-point, with the channel's inner planes held, and lined up the two sides by the potentials at their atoms. The insulator's edges are medians over 6 cells of the glass alone, which PET-MAD quenched and r²SCAN relaxed. They are from PBE0 with 1/ε∞ of exact exchange, in one snapshot of PET-MAD's zero-point and 300 K vibrations. The channel's edges are HSE06's at r²SCAN's lattice, with the valence edge raised as spin–orbit coupling raises r²SCAN's. The code is our DFT code, but for the channel's lattice and spin–orbit shift and the glass's ε∞, which are VASP's.", "check_against_measurements": {"summary": "This method failed its check, against internal photoemission from one group on 12 channels and photoemission from seven groups on silicon. Between channels, a change in the insulator's conduction edge over the channel's valence edge was 0.68 eV off (root mean square), where 0.5 was allowed and predicting no change gives 0.70. A change of insulator was 0.69 eV off for electrons, against 0.64, and 0.87 for holes, against 0.92. Without silica, both were about twice as far off as predicting no change. Against internal photoemission, the conduction edges of insulators other than silica lay 0.5 eV too low on silicon, on average, and 0.5 eV too high on germanium. Barriers for holes were 0.7 eV too high on average, and Al₂O₃'s and HfO₂'s on silicon 0.9 to 2.3 eV too high. Nine of the alloy channels weren't compared, SiGe among them. The channel's gap, which the barrier for electrons subtracts, is unchecked, as are the density, the permittivity and the bonds.", "properties": {}}, "known_limit": "Where our DFT code holds a lanthanide's 4f shell in the core, it uses pslibrary's PAW files with an added f projector. That projector was set by agreement with VASP, so a repeat in VASP isn't wholly independent.", "caveats": ["The potential feels no long-range field, and it sets where the ions near the interface end up, and so the interface's dipole. Melting eight pairs again in r²SCAN moved their mean barriers by up to 0.7 eV, and the standard errors leave that out.", "A stack has a gap if r²SCAN gives it over 0.3 eV at its one k-point. The others are averaged in, and the mean is unsound if they are the majority.", "The learned potential treated Er as Y. DFT has Er with its 4f shell in the core, so the edges leave out any 4f levels.", "By our own rule, a cell is partly crystallised if its cations' strongest Bragg peak is over half a perfect crystal's. Glassy ones have 0.15 to 0.4 of it, and some lie between.", "The hybrid's gaps of these glasses can miss those of real films by about 2 eV either way. Silica's is 9.9 eV against a measured 8.9 (Afanas'ev and Stesmans, 2000)."], "this_stack": {"electron_barrier_ev": 3.005, "hole_barrier_ev": 0.796, "r2scan_gap_at_one_k_point_ev": 2.394}, "mean_of_all_stacks": {"electron_barrier_ev": 2.883, "hole_barrier_ev": 0.918, "percent_with_a_gap": 100.0}, "partly_crystallised": false, "strongest_bragg_peak_of_the_cations": 0.383, "mean_atom_of_the_channel_faces": {"bonds_to_insulator_anions": 2.0, "bonds_to_insulator_cations": 0.0, "bonds_along_the_face": 0.0, "share_with_under_four_bonds": 0.0}, "largest_force_left_ev_angstrom": 0.122, "quench_ps": 13.8, "structure_from_learned_potential": {"lattice_angstrom": [[8.708, 4.354, 0.0], [-4.354, 8.708, 0.0], [0.0, 0.0, 30.331]], "sites_fractional": [["Si", 0.9942, 0.0011, 0.4299], ["Si", 0.2814, 0.0931, 0.428], ["Si", 0.2109, 0.4039, 0.4284], ["Si", 0.4892, 0.4992, 0.4244], ["Si", 0.4184, 0.8055, 0.4259], ["Si", 0.7046, 0.9026, 0.428], ["Si", 0.5635, 0.2009, 0.4355], ["Si", 0.9299, 0.3015, 0.4367], ["Si", 0.7718, 0.5956, 0.4351], ["Si", 0.1317, 0.7073, 0.4389], ["C", 0.2483, 0.2496, 0.3937], ["C", 0.3497, 0.9503, 0.3931], ["C", 0.4512, 0.6521, 0.3914], ["C", 0.5425, 0.3455, 0.3939], ["C", 0.6457, 0.0578, 0.3979], ["C", 0.749, 0.7473, 0.3951], ["C", 0.8485, 0.4484, 0.4009], ["C", 0.951, 0.1532, 0.3954], ["C", 0.0516, 0.8446, 0.3989], ["C", 0.1546, 0.5579, 0.3972], ["Si", 0.0978, 0.2003, 0.3582], ["Si", 0.1981, 0.8973, 0.3589], ["Si", 0.2986, 0.6024, 0.3578], ["Si", 0.3971, 0.2979, 0.3574], ["Si", 0.5002, 0.003, 0.3585], ["Si", 0.6029, 0.7003, 0.3572], ["Si", 0.7008, 0.3965, 0.3606], ["Si", 0.7987, 0.1048, 0.3603], ["Si", 0.9022, 0.7959, 0.3603], ["Si", 0.9988, 0.5033, 0.3616], ["C", 0.15, 0.05, 0.323], ["C", 0.45, 0.15, 0.323], ["C", 0.35, 0.45, 0.323], ["C", 0.65, 0.55, 0.323], ["C", 0.55, 0.85, 0.323], ["C", 0.85, 0.95, 0.323], ["C", 0.75, 0.25, 0.323], ["C", 0.05, 0.35, 0.323], ["C", 0.95, 0.65, 0.323], ["C", 0.25, 0.75, 0.323], ["Si", 0.0, 0.0, 0.2871], ["Si", 0.3, 0.1, 0.2871], ["Si", 0.2, 0.4, 0.2871], ["Si", 0.5, 0.5, 0.2871], ["Si", 0.4, 0.8, 0.2871], ["Si", 0.7, 0.9, 0.2871], ["Si", 0.6, 0.2, 0.2871], ["Si", 0.9, 0.3, 0.2871], ["Si", 0.8, 0.6, 0.2871], ["Si", 0.1, 0.7, 0.2871], ["C", 0.25, 0.25, 0.2512], ["C", 0.35, 0.95, 0.2512], ["C", 0.45, 0.65, 0.2512], ["C", 0.55, 0.35, 0.2512], ["C", 0.65, 0.05, 0.2512], ["C", 0.75, 0.75, 0.2512], ["C", 0.85, 0.45, 0.2512], ["C", 0.95, 0.15, 0.2512], ["C", 0.05, 0.85, 0.2512], ["C", 0.15, 0.55, 0.2512], ["Si", 0.1, 0.2, 0.2153], ["Si", 0.2, 0.9, 0.2153], ["Si", 0.3, 0.6, 0.2153], ["Si", 0.4, 0.3, 0.2153], ["Si", 0.5, 1.0, 0.2153], ["Si", 0.6, 0.7, 0.2153], ["Si", 0.7, 0.4, 0.2153], ["Si", 0.8, 0.1, 0.2153], ["Si", 0.9, 0.8, 0.2153], ["Si", 1.0, 0.5, 0.2153], ["C", 0.15, 0.05, 0.1794], ["C", 0.45, 0.15, 0.1794], ["C", 0.35, 0.45, 0.1794], ["C", 0.65, 0.55, 0.1794], ["C", 0.55, 0.85, 0.1794], ["C", 0.85, 0.95, 0.1794], ["C", 0.75, 0.25, 0.1794], ["C", 0.05, 0.35, 0.1794], ["C", 0.95, 0.65, 0.1794], ["C", 0.25, 0.75, 0.1794], ["Si", 0.0, 0.0, 0.1436], ["Si", 0.3, 0.1, 0.1436], ["Si", 0.2, 0.4, 0.1436], ["Si", 0.5, 0.5, 0.1436], ["Si", 0.4, 0.8, 0.1436], ["Si", 0.7, 0.9, 0.1436], ["Si", 0.6, 0.2, 0.1436], ["Si", 0.9, 0.3, 0.1436], ["Si", 0.8, 0.6, 0.1436], ["Si", 0.1, 0.7, 0.1436], ["C", 0.25, 0.25, 0.1077], ["C", 0.35, 0.95, 0.1077], ["C", 0.45, 0.65, 0.1077], ["C", 0.55, 0.35, 0.1077], ["C", 0.65, 0.05, 0.1077], ["C", 0.75, 0.75, 0.1077], ["C", 0.85, 0.45, 0.1077], ["C", 0.95, 0.15, 0.1077], ["C", 0.05, 0.85, 0.1077], ["C", 0.15, 0.55, 0.1077], ["Si", 0.1015, 0.1972, 0.0725], ["Si", 0.2002, 0.8989, 0.0722], ["Si", 0.2997, 0.6015, 0.0723], ["Si", 0.3981, 0.3035, 0.0729], ["Si", 0.4992, 0.0029, 0.0724], ["Si", 0.6035, 0.7023, 0.0708], ["Si", 0.7009, 0.4016, 0.0726], ["Si", 0.7983, 0.0969, 0.0719], ["Si", 0.8962, 0.796, 0.0701], ["Si", 0.0013, 0.4969, 0.0725], ["C", 0.1504, 0.0468, 0.0357], ["C", 0.447, 0.1554, 0.037], ["C", 0.35, 0.4529, 0.0364], ["C", 0.6554, 0.5508, 0.0346], ["C", 0.5498, 0.8562, 0.035], ["C", 0.8418, 0.9464, 0.032], ["C", 0.7495, 0.249, 0.0376], ["C", 0.0527, 0.345, 0.0369], ["C", 0.9513, 0.6428, 0.0357], ["C", 0.2503, 0.7509, 0.0354], ["Si", 0.0008, 0.9922, 0.0009], ["Si", 0.2992, 0.1035, 0.0015], ["Si", 0.2002, 0.3996, 0.0018], ["Si", 0.4993, 0.5079, 0.0022], ["Si", 0.4006, 0.8025, 0.0015], ["Si", 0.6796, 0.9269, 0.9948], ["Si", 0.5934, 0.222, 0.004], ["Si", 0.9054, 0.2826, 0.0032], ["Si", 0.8155, 0.57, 0.9978], ["Si", 0.0997, 0.6959, 0.0011], ["Hf", 0.261, 0.7477, 0.5367], ["O", 0.6383, 0.7787, 0.6033], ["O", 0.858, 0.759, 0.7316], ["O", 0.7038, 0.5385, 0.5522], ["O", 0.3668, 0.1209, 0.8861], ["Er", 0.9416, 0.5848, 0.5434], ["O", 0.0696, 0.656, 0.7693], ["O", 0.8457, 0.953, 0.4563], ["Er", 0.6988, 0.6919, 0.8951], ["Er", 0.5063, 0.4277, 0.5304], ["O", 0.126, 0.3317, 0.7644], ["Hf", 0.8221, 0.8722, 0.6187], ["Er", 0.5216, 0.2488, 0.6326], ["O", 0.0526, 0.8455, 0.9762], ["O", 0.2867, 0.9476, 0.5255], ["O", 0.6306, 0.0878, 0.9734], ["O", 0.2793, 0.8165, 0.6025], ["O", 0.8364, 0.6492, 0.4796], ["Hf", 0.9005, 0.2969, 0.7745], ["O", 0.3092, 0.0369, 0.6977], ["Er", 0.6294, 0.4379, 0.7261], ["O", 0.4166, 0.1323, 0.4573], ["O", 0.8577, 0.4177, 0.9759], ["O", 0.393, 0.1726, 0.7955], ["Er", 0.6501, 0.7636, 0.5313], ["Er", 0.0139, 0.6111, 0.6923], ["O", 0.4591, 0.2847, 0.7045], ["Hf", 0.6457, 0.7865, 0.7193], ["O", 0.8733, 0.2392, 0.4808], ["O", 0.2979, 0.8686, 0.8226], ["O", 0.9428, 0.1402, 0.8168], ["O", 0.1832, 0.4634, 0.6657], ["Hf", 0.1672, 0.4856, 0.8036], ["O", 0.8117, 0.076, 0.5985], ["O", 0.451, 0.6545, 0.9763], ["Er", 0.7527, 0.1441, 0.5314], ["O", 0.5948, 0.9889, 0.5283], ["O", 0.6863, 0.279, 0.7748], ["Er", 0.212, 0.0707, 0.8234], ["Er", 0.1868, 0.365, 0.5906], ["O", 0.7149, 0.9348, 0.6785], ["O", 0.5596, 0.5495, 0.8632], ["Er", 0.3312, 0.6324, 0.6412], ["O", 0.0943, 0.6792, 0.4908], ["O", 0.8733, 0.7974, 0.5584], ["O", 0.2504, 0.2511, 0.977], ["Er", 0.2249, 0.2613, 0.704], ["O", 0.9633, 0.3741, 0.5858], ["O", 0.8723, 0.6664, 0.6408], ["O", 0.0769, 0.3659, 0.4572], ["O", 0.1689, 0.5858, 0.572], ["O", 0.4394, 0.6582, 0.5311], ["O", 0.6167, 0.5454, 0.4558], ["O", 0.6478, 0.8643, 0.9464], ["O", 0.3778, 0.0844, 0.6069], ["Er", 0.7751, 0.9999, 0.832], ["O", 0.2673, 0.392, 0.8502], ["O", 0.2893, 0.7605, 0.4563], ["O", 0.322, 0.2825, 0.5379], ["O", 0.3302, 0.5885, 0.78], ["O", 0.7093, 0.3556, 0.6582], ["Er", 0.9066, 0.2292, 0.6391], ["Hf", 0.8661, 0.6374, 0.7881], ["O", 0.5457, 0.3619, 0.9759], ["O", 0.1415, 0.1869, 0.6393], ["O", 0.9323, 0.2044, 0.7142], ["Er", 0.4742, 0.7125, 0.8167], ["O", 0.5617, 0.8443, 0.454], ["O", 0.6449, 0.1425, 0.8751], ["O", 0.1392, 0.0499, 0.4547], ["Er", 0.4695, 0.3098, 0.8501], ["Er", 0.2435, 0.814, 0.7525], ["O", 0.1508, 0.5473, 0.9767], ["O", 0.9484, 0.4651, 0.8181], ["O", 0.3584, 0.9559, 0.9741], ["O", 0.5551, 0.6306, 0.684], ["O", 0.6533, 0.6357, 0.7719], ["Hf", 0.526, 0.0173, 0.9059], ["O", 0.0033, 0.9499, 0.6541], ["O", 0.8582, 0.4799, 0.7354], ["O", 0.8337, 0.7672, 0.8403], ["Hf", 0.4148, 0.093, 0.5418], ["O", 0.8065, 0.6616, 0.9555], ["O", 0.7157, 0.9782, 0.7661], ["Hf", 0.2165, 0.9755, 0.643], ["O", 0.4446, 0.4512, 0.6095], ["O", 0.1086, 0.9839, 0.7637], ["Er", 0.52, 0.0933, 0.7454], ["O", 0.6135, 0.2672, 0.4807], ["O", 0.355, 0.4515, 0.4553], ["Er", 0.6803, 0.5621, 0.6222], ["O", 0.5864, 0.2437, 0.5654], ["O", 0.1958, 0.7572, 0.6839], ["O", 0.5774, 0.8693, 0.8642], ["O", 0.9524, 0.1398, 0.9762], ["Er", 0.9216, 0.9809, 0.7242], ["O", 0.4774, 0.8563, 0.7492]]}, "structure_after_r2scan": {"lattice_angstrom": [[8.708, 4.354, 0.0], [-4.354, 8.708, 0.0], [0.0, 0.0, 30.331]], "sites_fractional": [["Si", 0.9952, 0.0006, 0.4295], ["Si", 0.2824, 0.0928, 0.4276], ["Si", 0.2107, 0.4032, 0.428], ["Si", 0.4895, 0.4987, 0.4249], ["Si", 0.4188, 0.8049, 0.4258], ["Si", 0.7045, 0.9026, 0.428], ["Si", 0.5645, 0.2015, 0.436], ["Si", 0.9283, 0.3011, 0.436], ["Si", 0.7734, 0.5954, 0.435], ["Si", 0.1315, 0.7062, 0.4385], ["C", 0.2487, 0.2491, 0.3933], ["C", 0.3504, 0.9498, 0.3928], ["C", 0.4517, 0.6516, 0.3915], ["C", 0.5432, 0.3453, 0.3941], ["C", 0.6459, 0.0582, 0.3979], ["C", 0.7492, 0.7472, 0.3949], ["C", 0.849, 0.4485, 0.4004], ["C", 0.9513, 0.1527, 0.395], ["C", 0.0523, 0.844, 0.3986], ["C", 0.155, 0.5573, 0.3968], ["Si", 0.0981, 0.2003, 0.3583], ["Si", 0.1987, 0.8971, 0.3591], ["Si", 0.2991, 0.6024, 0.358], ["Si", 0.3978, 0.2977, 0.3577], ["Si", 0.5006, 0.0032, 0.3588], ["Si", 0.6029, 0.7, 0.3576], ["Si", 0.7008, 0.3968, 0.3609], ["Si", 0.7988, 0.1046, 0.3604], ["Si", 0.9021, 0.7958, 0.3605], ["Si", 0.9991, 0.5029, 0.3617], ["C", 0.15, 0.05, 0.323], ["C", 0.45, 0.15, 0.323], ["C", 0.35, 0.45, 0.323], ["C", 0.65, 0.55, 0.323], ["C", 0.55, 0.85, 0.323], ["C", 0.85, 0.95, 0.323], ["C", 0.75, 0.25, 0.323], ["C", 0.05, 0.35, 0.323], ["C", 0.95, 0.65, 0.323], ["C", 0.25, 0.75, 0.323], ["Si", 0.0, 0.0, 0.2871], ["Si", 0.3, 0.1, 0.2871], ["Si", 0.2, 0.4, 0.2871], ["Si", 0.5, 0.5, 0.2871], ["Si", 0.4, 0.8, 0.2871], ["Si", 0.7, 0.9, 0.2871], ["Si", 0.6, 0.2, 0.2871], ["Si", 0.9, 0.3, 0.2871], ["Si", 0.8, 0.6, 0.2871], ["Si", 0.1, 0.7, 0.2871], ["C", 0.25, 0.25, 0.2512], ["C", 0.35, 0.95, 0.2512], ["C", 0.45, 0.65, 0.2512], ["C", 0.55, 0.35, 0.2512], ["C", 0.65, 0.05, 0.2512], ["C", 0.75, 0.75, 0.2512], ["C", 0.85, 0.45, 0.2512], ["C", 0.95, 0.15, 0.2512], ["C", 0.05, 0.85, 0.2512], ["C", 0.15, 0.55, 0.2512], ["Si", 0.1, 0.2, 0.2153], ["Si", 0.2, 0.9, 0.2153], ["Si", 0.3, 0.6, 0.2153], ["Si", 0.4, 0.3, 0.2153], ["Si", 0.5, 1.0, 0.2153], ["Si", 0.6, 0.7, 0.2153], ["Si", 0.7, 0.4, 0.2153], ["Si", 0.8, 0.1, 0.2153], ["Si", 0.9, 0.8, 0.2153], ["Si", 1.0, 0.5, 0.2153], ["C", 0.15, 0.05, 0.1794], ["C", 0.45, 0.15, 0.1794], ["C", 0.35, 0.45, 0.1794], ["C", 0.65, 0.55, 0.1794], ["C", 0.55, 0.85, 0.1794], ["C", 0.85, 0.95, 0.1794], ["C", 0.75, 0.25, 0.1794], ["C", 0.05, 0.35, 0.1794], ["C", 0.95, 0.65, 0.1794], ["C", 0.25, 0.75, 0.1794], ["Si", 0.0, 0.0, 0.1436], ["Si", 0.3, 0.1, 0.1436], ["Si", 0.2, 0.4, 0.1436], ["Si", 0.5, 0.5, 0.1436], ["Si", 0.4, 0.8, 0.1436], ["Si", 0.7, 0.9, 0.1436], ["Si", 0.6, 0.2, 0.1436], ["Si", 0.9, 0.3, 0.1436], ["Si", 0.8, 0.6, 0.1436], ["Si", 0.1, 0.7, 0.1436], ["C", 0.25, 0.25, 0.1077], ["C", 0.35, 0.95, 0.1077], ["C", 0.45, 0.65, 0.1077], ["C", 0.55, 0.35, 0.1077], ["C", 0.65, 0.05, 0.1077], ["C", 0.75, 0.75, 0.1077], ["C", 0.85, 0.45, 0.1077], ["C", 0.95, 0.15, 0.1077], ["C", 0.05, 0.85, 0.1077], ["C", 0.15, 0.55, 0.1077], ["Si", 0.1016, 0.1975, 0.0721], ["Si", 0.2001, 0.899, 0.0717], ["Si", 0.2996, 0.6013, 0.0718], ["Si", 0.3982, 0.3031, 0.0724], ["Si", 0.4995, 0.0028, 0.0719], ["Si", 0.6035, 0.7023, 0.0703], ["Si", 0.7011, 0.4016, 0.072], ["Si", 0.7979, 0.0969, 0.0715], ["Si", 0.8961, 0.796, 0.0697], ["Si", 0.001, 0.4973, 0.0719], ["C", 0.1501, 0.0471, 0.0355], ["C", 0.4473, 0.1549, 0.0366], ["C", 0.3497, 0.4526, 0.036], ["C", 0.6552, 0.551, 0.0341], ["C", 0.5499, 0.8563, 0.0344], ["C", 0.8412, 0.9464, 0.0317], ["C", 0.7493, 0.2486, 0.0372], ["C", 0.0523, 0.345, 0.0366], ["C", 0.9504, 0.6431, 0.035], ["C", 0.2499, 0.7507, 0.0351], ["Si", 0.0005, 0.9925, 0.0007], ["Si", 0.299, 0.1031, 0.001], ["Si", 0.1998, 0.3993, 0.0012], ["Si", 0.499, 0.508, 0.0016], ["Si", 0.4, 0.8027, 0.0009], ["Si", 0.6795, 0.9262, 0.9938], ["Si", 0.5934, 0.2213, 0.0033], ["Si", 0.9049, 0.2827, 0.0027], ["Si", 0.8148, 0.5705, 0.9964], ["Si", 0.0992, 0.6959, 0.0006], ["Hf", 0.2681, 0.7455, 0.5365], ["O", 0.6477, 0.7778, 0.6023], ["O", 0.8693, 0.7595, 0.7294], ["O", 0.7098, 0.541, 0.5519], ["O", 0.3754, 0.1162, 0.8828], ["Er", 0.9447, 0.5886, 0.5426], ["O", 0.0781, 0.6497, 0.7662], ["O", 0.8472, 0.9527, 0.4552], ["Er", 0.707, 0.6969, 0.8922], ["Er", 0.5146, 0.4286, 0.5321], ["O", 0.1364, 0.3298, 0.7615], ["Hf", 0.834, 0.8711, 0.6177], ["Er", 0.5213, 0.2573, 0.6315], ["O", 0.0525, 0.8463, 0.9758], ["O", 0.2947, 0.9472, 0.5261], ["O", 0.6309, 0.0876, 0.9721], ["O", 0.2887, 0.811, 0.6024], ["O", 0.8386, 0.648, 0.4794], ["Hf", 0.9077, 0.2953, 0.7698], ["O", 0.3176, 0.0439, 0.6959], ["Er", 0.6367, 0.4358, 0.7224], ["O", 0.4165, 0.1323, 0.457], ["O", 0.8577, 0.4172, 0.9754], ["O", 0.4004, 0.1623, 0.7932], ["Er", 0.6554, 0.7637, 0.5321], ["Er", 0.0224, 0.6126, 0.6904], ["O", 0.4616, 0.2876, 0.7026], ["Hf", 0.653, 0.7879, 0.7176], ["O", 0.8685, 0.2405, 0.4798], ["O", 0.308, 0.8616, 0.8208], ["O", 0.9401, 0.1299, 0.8088], ["O", 0.1918, 0.4631, 0.6627], ["Hf", 0.1743, 0.4806, 0.8018], ["O", 0.8315, 0.0734, 0.5956], ["O", 0.4501, 0.6546, 0.976], ["Er", 0.7561, 0.1454, 0.5319], ["O", 0.6034, 0.9894, 0.5276], ["O", 0.6943, 0.2746, 0.7682], ["Er", 0.222, 0.0575, 0.8199], ["Er", 0.1874, 0.3704, 0.5899], ["O", 0.7268, 0.9326, 0.6762], ["O", 0.5696, 0.5602, 0.8609], ["Er", 0.3425, 0.6313, 0.6418], ["O", 0.0946, 0.6763, 0.4901], ["O", 0.8784, 0.7959, 0.5566], ["O", 0.2502, 0.2508, 0.9764], ["Er", 0.2268, 0.2614, 0.7006], ["O", 0.9674, 0.3765, 0.5854], ["O", 0.8826, 0.6636, 0.6386], ["O", 0.0763, 0.3636, 0.4561], ["O", 0.1711, 0.5854, 0.5698], ["O", 0.4467, 0.658, 0.53], ["O", 0.6189, 0.5433, 0.4554], ["O", 0.6517, 0.8637, 0.9449], ["O", 0.3908, 0.0808, 0.6069], ["Er", 0.7753, 0.9947, 0.8275], ["O", 0.2745, 0.3835, 0.8476], ["O", 0.2889, 0.7611, 0.4559], ["O", 0.3321, 0.2845, 0.5405], ["O", 0.338, 0.5871, 0.7794], ["O", 0.7126, 0.3539, 0.6563], ["Er", 0.9116, 0.2303, 0.6367], ["Hf", 0.8735, 0.6351, 0.7849], ["O", 0.5456, 0.3617, 0.9757], ["O", 0.1476, 0.1869, 0.636], ["O", 0.9499, 0.2023, 0.7101], ["Er", 0.4859, 0.7099, 0.8138], ["O", 0.5621, 0.8441, 0.4537], ["O", 0.6508, 0.139, 0.8707], ["O", 0.14, 0.0495, 0.454], ["Er", 0.47, 0.2957, 0.8465], ["Er", 0.2503, 0.8016, 0.752], ["O", 0.1506, 0.5473, 0.9762], ["O", 0.9546, 0.4608, 0.8144], ["O", 0.3565, 0.9553, 0.974], ["O", 0.5628, 0.63, 0.6813], ["O", 0.6607, 0.6339, 0.7685], ["Hf", 0.5358, 0.0158, 0.9034], ["O", 0.0138, 0.945, 0.6545], ["O", 0.8655, 0.4794, 0.7311], ["O", 0.8396, 0.7681, 0.8366], ["Hf", 0.4228, 0.0932, 0.5418], ["O", 0.8063, 0.6589, 0.9533], ["O", 0.7147, 0.9728, 0.7624], ["Hf", 0.2263, 0.9749, 0.6422], ["O", 0.4555, 0.4571, 0.6077], ["O", 0.1192, 0.9731, 0.7613], ["Er", 0.5191, 0.0914, 0.741], ["O", 0.6098, 0.2647, 0.4823], ["O", 0.3538, 0.4511, 0.4548], ["Er", 0.6903, 0.5627, 0.6214], ["O", 0.5978, 0.2461, 0.5665], ["O", 0.2059, 0.7525, 0.6834], ["O", 0.5866, 0.8682, 0.8613], ["O", 0.9523, 0.1395, 0.9758], ["Er", 0.9306, 0.9808, 0.7233], ["O", 0.479, 0.854, 0.7453]]}, "definitions": "The barrier for holes is the channel's valence edge less the insulator's, and that for electrons is the insulator's conduction edge less the channel's. By our own rule, the glass's valence edge passes over one filled level for every 20 anions, which in oxides usually puts it 0.2 to 0.7 eV under the highest, and with nitrogen can put it further. Its conduction edge passes over up to as many empty levels that are spread over fewer than ten atoms.", "run_times": ["r²SCAN and HSE06 on the channel's crystal in our DFT code (8 atoms): 9 s on 16 vCPUs (AMD EPYC).", "melt, quench and vibrations of the glass with PET-MAD, 6 runs (98 atoms): 1,581 to 2,340 s each on 4 vCPUs (AMD EPYC).", "r²SCAN relaxation of the glass in our DFT code, 6 runs (98 atoms): 238 to 460 s each on 16 vCPUs (AMD EPYC, Intel Xeon).", "levels of the glass in our DFT code, once with HSE06 and twice with dielectric-dependent PBE0, 6 runs (98 atoms): 352 to 919 s each on 16 vCPUs (AMD EPYC, Intel Xeon).", "melt and quench of the insulator on the channel with PET-MAD, 10 runs (227 atoms): 601 to 1,592 s each on 16 vCPUs (AMD EPYC, Intel Xeon).", "r²SCAN relaxation of the stack in our DFT code, 10 runs (227 atoms): 110 to 354 s each on 16 vCPUs (AMD EPYC, Intel Xeon)."]}